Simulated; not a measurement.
{"series": "A molecule breaks one of a surface atom's bonds (the proton's relay: none; the surface: Ge(111), with one Br on each top Ge atom; the site: 1; the bond: to Br; the atom's end groups: Br; the atom's bonds to the solid: 3)", "what_changes": "the etchant", "about": "These values are gathered from the members' own records, and the series may have further members that aren't given here. A pair of members is compared in the methods that have both. The methods disagree on it if two put it in opposite orders, each by more than any stated margin, and it's otherwise too close to tell if one is within that margin. Signs are counted likewise. A percentage is null where the mean size is within the margin. Agreement between methods doesn't show that they're right.", "quantities": [{"quantity": "the barrier from the lowest earlier minimum on the surface to the saddle, in eV", "methods_and_checks": [{"for": ["HF", "H₂O", "NH₃"], "about": "Plane-wave PAW DFT on slabs in the DFT code, with no zero-point terms. A learned potential proposed the structures, r²SCAN+rVV10 converged them, and any other method is a single point on those. Where 17 saddles from the same search were set against experiments, mostly for small molecules on silicon and metals, r²SCAN+rVV10's energy from the gas was off by 0.38 eV on average (70% of their mean size), and too low in 16. Against seven measured activation energies of eliminations from silanes, halodisilanes and germanes in the gas, r²SCAN+rVV10 with zero-point terms was off by 0.18 eV on average (8%), and missed our mark on the changes between like reactions (0.28 eV off, or about 100% of their mean size). On those molecules ωB97M-V (7%) and CCSD(T) (5%) met our marks. The highest step of one atom's removal didn't predict the measured activation energies of eight whole etches of Si and SiO₂, and missed our mark. Three of those, all by halogens or their atoms, had a stage for which no path to a stable product was found, and the other five were off by 0.8 eV on average (about 80%). RPBE has no dispersion term, so can put a state that dispersion binds, as it does a large adsorbed molecule, far too high. The methods' agreement is therefore also counted without it. A value “on a cluster” is a hybrid's on the slab, corrected to the named method on a cluster that is cut from it, and so isn't independent of that hybrid's."}, {"for": ["MeOH"], "about": "Plane-wave PAW DFT on slabs in the DFT code, with no zero-point terms. A learned potential proposed the structures, r²SCAN+rVV10 converged them, and any other method is a single point on those. Where 17 saddles from the same search were set against experiments, mostly for small molecules on silicon and metals, r²SCAN+rVV10's energy from the gas was off by 0.38 eV on average (70% of their mean size), and too low in 16. Against seven measured activation energies of eliminations from silanes, halodisilanes and germanes in the gas, r²SCAN+rVV10 with zero-point terms was off by 0.18 eV on average (8%), and missed our mark on the changes between like reactions (0.28 eV off, or about 100% of their mean size). On those molecules ωB97M-V (7%) and CCSD(T) (5%) met our marks. The highest step of one atom's removal didn't predict the measured activation energies of eight whole etches of Si and SiO₂, and missed our mark. Three of those, all by halogens or their atoms, had a stage for which no path to a stable product was found, and the other five were off by 0.8 eV on average (about 80%). RPBE has no dispersion term, so can put a state that dispersion binds, as it does a large adsorbed molecule, far too high. The methods' agreement is therefore also counted without it."}], "members": [{"member": "HF", "note": "Its own record lists a doubt.", "r²SCAN+rVV10": 1.43, "CCSD(T) on a cluster": 1.8, "HSE06-D3(BJ)": 1.66, "rev-vdW-DF2": 1.34, "RPBE": 1.69, "ωB97M-V": 1.64}, {"member": "H₂O", "r²SCAN+rVV10": 1.28, "CCSD(T) on a cluster": 1.47, "HSE06-D3(BJ)": 1.39, "rev-vdW-DF2": 1.24, "RPBE": 1.79, "ωB97M-V": 1.39}, {"member": "MeOH", "note": "Its own record lists a doubt.", "r²SCAN+rVV10": 1.91, "HSE06-D3(BJ)": 2.0, "rev-vdW-DF2": 1.83, "RPBE": 2.64, "ωB97M-V": 2.01}, {"member": "NH₃", "note": "Its own record lists a doubt.", "r²SCAN+rVV10": 0.98, "HSE06-D3(BJ)": 1.01, "rev-vdW-DF2": 0.94, "RPBE": 1.6, "ωB97M-V on a cluster": 1.07}], "agreement": {"margin": 0.03, "all methods but CCSD(T) on a cluster and RPBE and ωB97M-V on a cluster": {"on_each_member's_sign": {"agree": 4, "disagree": 0}, "on_each_pair's_order": {"agree": 6, "disagree": 0}}, "all methods": {"on_each_member's_sign": {"agree": 4, "disagree": 0}, "on_each_pair's_order": {"agree": 5, "disagree": 1}}, "HSE06-D3(BJ) against r²SCAN+rVV10": {"on_each_member's_sign": {"agree": 4, "disagree": 0}, "on_each_pair's_order": {"agree": 6, "disagree": 0}, "mean_difference": 0.115, "mean_absolute_difference_as_percent_of_the_mean_size": 8.2, "mean_absolute_difference_in_changes_between_members_as_percent_of_their_mean_size": 21.1}, "rev-vdW-DF2 against r²SCAN+rVV10": {"on_each_member's_sign": {"agree": 4, "disagree": 0}, "on_each_pair's_order": {"agree": 6, "disagree": 0}, "mean_difference": -0.0625, "mean_absolute_difference_as_percent_of_the_mean_size": 4.5, "mean_absolute_difference_in_changes_between_members_as_percent_of_their_mean_size": 6.5}, "ωB97M-V against r²SCAN+rVV10": {"on_each_member's_sign": {"agree": 3, "disagree": 0}, "on_each_pair's_order": {"agree": 3, "disagree": 0}, "mean_difference": 0.14, "mean_absolute_difference_as_percent_of_the_mean_size": 9.1, "mean_absolute_difference_in_changes_between_members_as_percent_of_their_mean_size": 17.5}, "RPBE against r²SCAN+rVV10": {"on_each_member's_sign": {"agree": 4, "disagree": 0}, "on_each_pair's_order": {"agree": 5, "disagree": 1}, "mean_difference": 0.53, "mean_absolute_difference_as_percent_of_the_mean_size": 37.9, "mean_absolute_difference_in_changes_between_members_as_percent_of_their_mean_size": 51.7}, "CCSD(T) on a cluster against r²SCAN+rVV10": {"on_each_member's_sign": {"agree": 2, "disagree": 0}, "on_each_pair's_order": {"agree": 1, "disagree": 0}, "mean_difference": 0.28, "mean_absolute_difference_as_percent_of_the_mean_size": 20.7, "mean_absolute_difference_in_changes_between_members_as_percent_of_their_mean_size": 120.0}}}, {"quantity": "the largest rise on the whole way from the reactants to the products, any desorption included, in eV", "methods_and_checks": [{"for": ["HF", "H₂O", "NH₃"], "about": "Plane-wave PAW DFT on slabs in the DFT code, with no zero-point terms. A learned potential proposed the structures, r²SCAN+rVV10 converged them, and any other method is a single point on those. Where 17 saddles from the same search were set against experiments, mostly for small molecules on silicon and metals, r²SCAN+rVV10's energy from the gas was off by 0.38 eV on average (70% of their mean size), and too low in 16. Against seven measured activation energies of eliminations from silanes, halodisilanes and germanes in the gas, r²SCAN+rVV10 with zero-point terms was off by 0.18 eV on average (8%), and missed our mark on the changes between like reactions (0.28 eV off, or about 100% of their mean size). On those molecules ωB97M-V (7%) and CCSD(T) (5%) met our marks. The highest step of one atom's removal didn't predict the measured activation energies of eight whole etches of Si and SiO₂, and missed our mark. Three of those, all by halogens or their atoms, had a stage for which no path to a stable product was found, and the other five were off by 0.8 eV on average (about 80%). RPBE has no dispersion term, so can put a state that dispersion binds, as it does a large adsorbed molecule, far too high. The methods' agreement is therefore also counted without it. A value “on a cluster” is a hybrid's on the slab, corrected to the named method on a cluster that is cut from it, and so isn't independent of that hybrid's."}, {"for": ["MeOH"], "about": "Plane-wave PAW DFT on slabs in the DFT code, with no zero-point terms. A learned potential proposed the structures, r²SCAN+rVV10 converged them, and any other method is a single point on those. Where 17 saddles from the same search were set against experiments, mostly for small molecules on silicon and metals, r²SCAN+rVV10's energy from the gas was off by 0.38 eV on average (70% of their mean size), and too low in 16. Against seven measured activation energies of eliminations from silanes, halodisilanes and germanes in the gas, r²SCAN+rVV10 with zero-point terms was off by 0.18 eV on average (8%), and missed our mark on the changes between like reactions (0.28 eV off, or about 100% of their mean size). On those molecules ωB97M-V (7%) and CCSD(T) (5%) met our marks. The highest step of one atom's removal didn't predict the measured activation energies of eight whole etches of Si and SiO₂, and missed our mark. Three of those, all by halogens or their atoms, had a stage for which no path to a stable product was found, and the other five were off by 0.8 eV on average (about 80%). RPBE has no dispersion term, so can put a state that dispersion binds, as it does a large adsorbed molecule, far too high. The methods' agreement is therefore also counted without it."}], "members": [{"member": "HF", "note": "Its own record lists a doubt.", "r²SCAN+rVV10": 1.43, "CCSD(T) on a cluster": 1.8, "HSE06-D3(BJ)": 1.66, "rev-vdW-DF2": 1.34, "RPBE": 1.69, "ωB97M-V": 1.64}, {"member": "H₂O", "r²SCAN+rVV10": 1.28, "CCSD(T) on a cluster": 1.47, "HSE06-D3(BJ)": 1.39, "rev-vdW-DF2": 1.24, "RPBE": 1.83, "ωB97M-V": 1.39}, {"member": "MeOH", "note": "Its own record lists a doubt.", "r²SCAN+rVV10": 1.91, "HSE06-D3(BJ)": 2.0, "rev-vdW-DF2": 1.83, "RPBE": 2.7, "ωB97M-V": 2.01}, {"member": "NH₃", "note": "Its own record lists a doubt.", "r²SCAN+rVV10": 0.98, "HSE06-D3(BJ)": 1.04, "rev-vdW-DF2": 0.94, "RPBE": 1.64, "ωB97M-V on a cluster": 1.07}], "agreement": {"margin": 0.03, "all methods but CCSD(T) on a cluster and RPBE and ωB97M-V on a cluster": {"on_each_member's_sign": {"agree": 4, "disagree": 0}, "on_each_pair's_order": {"agree": 6, "disagree": 0}}, "all methods": {"on_each_member's_sign": {"agree": 4, "disagree": 0}, "on_each_pair's_order": {"agree": 5, "disagree": 1}}, "HSE06-D3(BJ) against r²SCAN+rVV10": {"on_each_member's_sign": {"agree": 4, "disagree": 0}, "on_each_pair's_order": {"agree": 6, "disagree": 0}, "mean_difference": 0.122, "mean_absolute_difference_as_percent_of_the_mean_size": 8.8, "mean_absolute_difference_in_changes_between_members_as_percent_of_their_mean_size": 18.0}, "rev-vdW-DF2 against r²SCAN+rVV10": {"on_each_member's_sign": {"agree": 4, "disagree": 0}, "on_each_pair's_order": {"agree": 6, "disagree": 0}, "mean_difference": -0.0625, "mean_absolute_difference_as_percent_of_the_mean_size": 4.5, "mean_absolute_difference_in_changes_between_members_as_percent_of_their_mean_size": 6.5}, "ωB97M-V against r²SCAN+rVV10": {"on_each_member's_sign": {"agree": 3, "disagree": 0}, "on_each_pair's_order": {"agree": 3, "disagree": 0}, "mean_difference": 0.14, "mean_absolute_difference_as_percent_of_the_mean_size": 9.1, "mean_absolute_difference_in_changes_between_members_as_percent_of_their_mean_size": 17.5}, "RPBE against r²SCAN+rVV10": {"on_each_member's_sign": {"agree": 4, "disagree": 0}, "on_each_pair's_order": {"agree": 5, "disagree": 1}, "mean_difference": 0.565, "mean_absolute_difference_as_percent_of_the_mean_size": 40.4, "mean_absolute_difference_in_changes_between_members_as_percent_of_their_mean_size": 57.8}, "CCSD(T) on a cluster against r²SCAN+rVV10": {"on_each_member's_sign": {"agree": 2, "disagree": 0}, "on_each_pair's_order": {"agree": 1, "disagree": 0}, "mean_difference": 0.28, "mean_absolute_difference_as_percent_of_the_mean_size": 20.7, "mean_absolute_difference_in_changes_between_members_as_percent_of_their_mean_size": 120.0}}}, {"quantity": "the saddle's energy from the gas, in eV", "methods_and_checks": [{"for": ["HF", "H₂O", "NH₃"], "about": "Plane-wave PAW DFT on slabs in the DFT code, with no zero-point terms. A learned potential proposed the structures, r²SCAN+rVV10 converged them, and any other method is a single point on those. Where 17 saddles from the same search were set against experiments, mostly for small molecules on silicon and metals, r²SCAN+rVV10's energy from the gas was off by 0.38 eV on average (70% of their mean size), and too low in 16. Against seven measured activation energies of eliminations from silanes, halodisilanes and germanes in the gas, r²SCAN+rVV10 with zero-point terms was off by 0.18 eV on average (8%), and missed our mark on the changes between like reactions (0.28 eV off, or about 100% of their mean size). On those molecules ωB97M-V (7%) and CCSD(T) (5%) met our marks. The highest step of one atom's removal didn't predict the measured activation energies of eight whole etches of Si and SiO₂, and missed our mark. Three of those, all by halogens or their atoms, had a stage for which no path to a stable product was found, and the other five were off by 0.8 eV on average (about 80%). RPBE has no dispersion term, so can put a state that dispersion binds, as it does a large adsorbed molecule, far too high. The methods' agreement is therefore also counted without it. A value “on a cluster” is a hybrid's on the slab, corrected to the named method on a cluster that is cut from it, and so isn't independent of that hybrid's."}, {"for": ["MeOH"], "about": "Plane-wave PAW DFT on slabs in the DFT code, with no zero-point terms. A learned potential proposed the structures, r²SCAN+rVV10 converged them, and any other method is a single point on those. Where 17 saddles from the same search were set against experiments, mostly for small molecules on silicon and metals, r²SCAN+rVV10's energy from the gas was off by 0.38 eV on average (70% of their mean size), and too low in 16. Against seven measured activation energies of eliminations from silanes, halodisilanes and germanes in the gas, r²SCAN+rVV10 with zero-point terms was off by 0.18 eV on average (8%), and missed our mark on the changes between like reactions (0.28 eV off, or about 100% of their mean size). On those molecules ωB97M-V (7%) and CCSD(T) (5%) met our marks. The highest step of one atom's removal didn't predict the measured activation energies of eight whole etches of Si and SiO₂, and missed our mark. Three of those, all by halogens or their atoms, had a stage for which no path to a stable product was found, and the other five were off by 0.8 eV on average (about 80%). RPBE has no dispersion term, so can put a state that dispersion binds, as it does a large adsorbed molecule, far too high. The methods' agreement is therefore also counted without it."}], "members": [{"member": "HF", "note": "Its own record lists a doubt.", "r²SCAN+rVV10": 1.22, "CCSD(T) on a cluster": 1.63, "HSE06-D3(BJ)": 1.49, "rev-vdW-DF2": 1.17, "RPBE": 1.68, "ωB97M-V": 1.47}, {"member": "H₂O", "r²SCAN+rVV10": 1.12, "CCSD(T) on a cluster": 1.33, "HSE06-D3(BJ)": 1.25, "rev-vdW-DF2": 1.12, "RPBE": 1.83, "ωB97M-V": 1.25}, {"member": "MeOH", "note": "Its own record lists a doubt.", "r²SCAN+rVV10": 1.66, "HSE06-D3(BJ)": 1.78, "rev-vdW-DF2": 1.63, "RPBE": 2.7, "ωB97M-V": 1.78}, {"member": "NH₃", "note": "Its own record lists a doubt.", "r²SCAN+rVV10": 0.82, "HSE06-D3(BJ)": 0.86, "rev-vdW-DF2": 0.8, "RPBE": 1.64, "ωB97M-V on a cluster": 0.93}], "agreement": {"margin": 0.03, "all methods but CCSD(T) on a cluster and RPBE and ωB97M-V on a cluster": {"on_each_member's_sign": {"agree": 4, "disagree": 0}, "on_each_pair's_order": {"agree": 6, "disagree": 0}}, "all methods": {"on_each_member's_sign": {"agree": 4, "disagree": 0}, "on_each_pair's_order": {"agree": 5, "disagree": 1}}, "HSE06-D3(BJ) against r²SCAN+rVV10": {"on_each_member's_sign": {"agree": 4, "disagree": 0}, "on_each_pair's_order": {"agree": 6, "disagree": 0}, "mean_difference": 0.14, "mean_absolute_difference_as_percent_of_the_mean_size": 11.6, "mean_absolute_difference_in_changes_between_members_as_percent_of_their_mean_size": 26.7}, "rev-vdW-DF2 against r²SCAN+rVV10": {"on_each_member's_sign": {"agree": 4, "disagree": 0}, "on_each_pair's_order": {"agree": 6, "disagree": 0}, "mean_difference": -0.025, "mean_absolute_difference_as_percent_of_the_mean_size": 2.1, "mean_absolute_difference_in_changes_between_members_as_percent_of_their_mean_size": 6.1}, "ωB97M-V against r²SCAN+rVV10": {"on_each_member's_sign": {"agree": 3, "disagree": 0}, "on_each_pair's_order": {"agree": 3, "disagree": 0}, "mean_difference": 0.167, "mean_absolute_difference_as_percent_of_the_mean_size": 12.5, "mean_absolute_difference_in_changes_between_members_as_percent_of_their_mean_size": 24.1}, "RPBE against r²SCAN+rVV10": {"on_each_member's_sign": {"agree": 4, "disagree": 0}, "on_each_pair's_order": {"agree": 5, "disagree": 1}, "mean_difference": 0.758, "mean_absolute_difference_as_percent_of_the_mean_size": 62.9, "mean_absolute_difference_in_changes_between_members_as_percent_of_their_mean_size": 70.6}, "CCSD(T) on a cluster against r²SCAN+rVV10": {"on_each_member's_sign": {"agree": 2, "disagree": 0}, "on_each_pair's_order": {"agree": 1, "disagree": 0}, "mean_difference": 0.31, "mean_absolute_difference_as_percent_of_the_mean_size": 26.5, "mean_absolute_difference_in_changes_between_members_as_percent_of_their_mean_size": 200.0}}}, {"quantity": "the adsorption energy, in eV", "methods_and_checks": [{"for": ["HF", "H₂O", "NH₃"], "about": "Plane-wave PAW DFT on slabs in the DFT code, with no zero-point terms. A learned potential proposed the structures, r²SCAN+rVV10 converged them, and any other method is a single point on those. Where 17 saddles from the same search were set against experiments, mostly for small molecules on silicon and metals, r²SCAN+rVV10's energy from the gas was off by 0.38 eV on average (70% of their mean size), and too low in 16. Against seven measured activation energies of eliminations from silanes, halodisilanes and germanes in the gas, r²SCAN+rVV10 with zero-point terms was off by 0.18 eV on average (8%), and missed our mark on the changes between like reactions (0.28 eV off, or about 100% of their mean size). On those molecules ωB97M-V (7%) and CCSD(T) (5%) met our marks. The highest step of one atom's removal didn't predict the measured activation energies of eight whole etches of Si and SiO₂, and missed our mark. Three of those, all by halogens or their atoms, had a stage for which no path to a stable product was found, and the other five were off by 0.8 eV on average (about 80%). RPBE has no dispersion term, so can put a state that dispersion binds, as it does a large adsorbed molecule, far too high. The methods' agreement is therefore also counted without it. A value “on a cluster” is a hybrid's on the slab, corrected to the named method on a cluster that is cut from it, and so isn't independent of that hybrid's."}, {"for": ["MeOH"], "about": "Plane-wave PAW DFT on slabs in the DFT code, with no zero-point terms. A learned potential proposed the structures, r²SCAN+rVV10 converged them, and any other method is a single point on those. Where 17 saddles from the same search were set against experiments, mostly for small molecules on silicon and metals, r²SCAN+rVV10's energy from the gas was off by 0.38 eV on average (70% of their mean size), and too low in 16. Against seven measured activation energies of eliminations from silanes, halodisilanes and germanes in the gas, r²SCAN+rVV10 with zero-point terms was off by 0.18 eV on average (8%), and missed our mark on the changes between like reactions (0.28 eV off, or about 100% of their mean size). On those molecules ωB97M-V (7%) and CCSD(T) (5%) met our marks. The highest step of one atom's removal didn't predict the measured activation energies of eight whole etches of Si and SiO₂, and missed our mark. Three of those, all by halogens or their atoms, had a stage for which no path to a stable product was found, and the other five were off by 0.8 eV on average (about 80%). RPBE has no dispersion term, so can put a state that dispersion binds, as it does a large adsorbed molecule, far too high. The methods' agreement is therefore also counted without it."}], "members": [{"member": "HF", "note": "Its own record lists a doubt.", "r²SCAN+rVV10": -0.21, "CCSD(T) on a cluster": -0.17, "HSE06-D3(BJ)": -0.17, "rev-vdW-DF2": -0.17, "RPBE": -0.02, "ωB97M-V": -0.18}, {"member": "H₂O", "r²SCAN+rVV10": -0.16, "CCSD(T) on a cluster": -0.13, "HSE06-D3(BJ)": -0.14, "rev-vdW-DF2": -0.12, "RPBE": 0.04, "ωB97M-V": -0.13}, {"member": "MeOH", "note": "Its own record lists a doubt.", "r²SCAN+rVV10": -0.24, "HSE06-D3(BJ)": -0.22, "rev-vdW-DF2": -0.2, "RPBE": 0.06, "ωB97M-V": -0.23}, {"member": "NH₃", "note": "Its own record lists a doubt.", "r²SCAN+rVV10": -0.16, "HSE06-D3(BJ)": -0.15, "rev-vdW-DF2": -0.14, "RPBE": 0.04, "ωB97M-V on a cluster": -0.14}], "agreement": {"margin": 0.03, "all methods but CCSD(T) on a cluster and RPBE and ωB97M-V on a cluster": {"on_each_member's_sign": {"agree": 4, "disagree": 0}, "on_each_pair's_order": {"agree": 2, "disagree": 0, "too_close_to_tell": 4}}, "all methods": {"on_each_member's_sign": {"agree": 0, "disagree": 3, "too_close_to_tell": 1}, "on_each_pair's_order": {"agree": 0, "disagree": 1, "too_close_to_tell": 5}}, "HSE06-D3(BJ) against r²SCAN+rVV10": {"on_each_member's_sign": {"agree": 4, "disagree": 0}, "on_each_pair's_order": {"agree": 2, "disagree": 0, "too_close_to_tell": 4}, "mean_difference": 0.0225, "mean_absolute_difference_as_percent_of_the_mean_size": 11.7, "mean_absolute_difference_in_changes_between_members_as_percent_of_their_mean_size": 31.0}, "rev-vdW-DF2 against r²SCAN+rVV10": {"on_each_member's_sign": {"agree": 4, "disagree": 0}, "on_each_pair's_order": {"agree": 3, "disagree": 0, "too_close_to_tell": 3}, "mean_difference": 0.035, "mean_absolute_difference_as_percent_of_the_mean_size": 18.2, "mean_absolute_difference_in_changes_between_members_as_percent_of_their_mean_size": 20.7}, "ωB97M-V against r²SCAN+rVV10": {"on_each_member's_sign": {"agree": 3, "disagree": 0}, "on_each_pair's_order": {"agree": 2, "disagree": 0, "too_close_to_tell": 1}, "mean_difference": 0.0233, "mean_absolute_difference_as_percent_of_the_mean_size": 11.5, "mean_absolute_difference_in_changes_between_members_as_percent_of_their_mean_size": 25.0}, "RPBE against r²SCAN+rVV10": {"on_each_member's_sign": {"agree": 0, "disagree": 3, "too_close_to_tell": 1}, "on_each_pair's_order": {"agree": 2, "disagree": 0, "too_close_to_tell": 4}, "mean_difference": 0.223, "mean_absolute_difference_as_percent_of_the_mean_size": 115.6, "mean_absolute_difference_in_changes_between_members_as_percent_of_their_mean_size": 113.8}, "CCSD(T) on a cluster against r²SCAN+rVV10": {"on_each_member's_sign": {"agree": 2, "disagree": 0}, "on_each_pair's_order": {"agree": 1, "disagree": 0}, "mean_difference": 0.035, "mean_absolute_difference_as_percent_of_the_mean_size": 18.9, "mean_absolute_difference_in_changes_between_members_as_percent_of_their_mean_size": 20.0}}}, {"quantity": "the reaction energy, in eV", "methods_and_checks": [{"for": ["HF", "H₂O", "NH₃"], "about": "Plane-wave PAW DFT on slabs in the DFT code, with no zero-point terms. A learned potential proposed the structures, r²SCAN+rVV10 converged them, and any other method is a single point on those. Where 17 saddles from the same search were set against experiments, mostly for small molecules on silicon and metals, r²SCAN+rVV10's energy from the gas was off by 0.38 eV on average (70% of their mean size), and too low in 16. Against seven measured activation energies of eliminations from silanes, halodisilanes and germanes in the gas, r²SCAN+rVV10 with zero-point terms was off by 0.18 eV on average (8%), and missed our mark on the changes between like reactions (0.28 eV off, or about 100% of their mean size). On those molecules ωB97M-V (7%) and CCSD(T) (5%) met our marks. The highest step of one atom's removal didn't predict the measured activation energies of eight whole etches of Si and SiO₂, and missed our mark. Three of those, all by halogens or their atoms, had a stage for which no path to a stable product was found, and the other five were off by 0.8 eV on average (about 80%). RPBE has no dispersion term, so can put a state that dispersion binds, as it does a large adsorbed molecule, far too high. The methods' agreement is therefore also counted without it. A value “on a cluster” is a hybrid's on the slab, corrected to the named method on a cluster that is cut from it, and so isn't independent of that hybrid's."}, {"for": ["MeOH"], "about": "Plane-wave PAW DFT on slabs in the DFT code, with no zero-point terms. A learned potential proposed the structures, r²SCAN+rVV10 converged them, and any other method is a single point on those. Where 17 saddles from the same search were set against experiments, mostly for small molecules on silicon and metals, r²SCAN+rVV10's energy from the gas was off by 0.38 eV on average (70% of their mean size), and too low in 16. Against seven measured activation energies of eliminations from silanes, halodisilanes and germanes in the gas, r²SCAN+rVV10 with zero-point terms was off by 0.18 eV on average (8%), and missed our mark on the changes between like reactions (0.28 eV off, or about 100% of their mean size). On those molecules ωB97M-V (7%) and CCSD(T) (5%) met our marks. The highest step of one atom's removal didn't predict the measured activation energies of eight whole etches of Si and SiO₂, and missed our mark. Three of those, all by halogens or their atoms, had a stage for which no path to a stable product was found, and the other five were off by 0.8 eV on average (about 80%). RPBE has no dispersion term, so can put a state that dispersion binds, as it does a large adsorbed molecule, far too high. The methods' agreement is therefore also counted without it."}], "members": [{"member": "HF", "note": "Its own record lists a doubt.", "r²SCAN+rVV10": 0.48, "CCSD(T) on a cluster": 0.63, "HSE06-D3(BJ)": 0.72, "rev-vdW-DF2": 0.48, "RPBE": 0.18, "ωB97M-V": 0.57}, {"member": "H₂O", "r²SCAN+rVV10": 0.67, "CCSD(T) on a cluster": 0.73, "HSE06-D3(BJ)": 0.86, "rev-vdW-DF2": 0.66, "RPBE": 0.47, "ωB97M-V": 0.74}, {"member": "MeOH", "note": "Its own record lists a doubt.", "r²SCAN+rVV10": 0.63, "HSE06-D3(BJ)": 0.8, "rev-vdW-DF2": 0.61, "RPBE": 0.72, "ωB97M-V": 0.67}, {"member": "NH₃", "note": "Its own record lists a doubt.", "r²SCAN+rVV10": 0.78, "HSE06-D3(BJ)": 0.88, "rev-vdW-DF2": 0.76, "RPBE": 0.66, "ωB97M-V on a cluster": 0.82}], "agreement": {"margin": 0.03, "all methods but CCSD(T) on a cluster and RPBE and ωB97M-V on a cluster": {"on_each_member's_sign": {"agree": 4, "disagree": 0}, "on_each_pair's_order": {"agree": 5, "disagree": 0, "too_close_to_tell": 1}}, "all methods": {"on_each_member's_sign": {"agree": 4, "disagree": 0}, "on_each_pair's_order": {"agree": 3, "disagree": 2, "too_close_to_tell": 1}}, "HSE06-D3(BJ) against r²SCAN+rVV10": {"on_each_member's_sign": {"agree": 4, "disagree": 0}, "on_each_pair's_order": {"agree": 5, "disagree": 0, "too_close_to_tell": 1}, "mean_difference": 0.175, "mean_absolute_difference_as_percent_of_the_mean_size": 27.3, "mean_absolute_difference_in_changes_between_members_as_percent_of_their_mean_size": 46.8}, "rev-vdW-DF2 against r²SCAN+rVV10": {"on_each_member's_sign": {"agree": 4, "disagree": 0}, "on_each_pair's_order": {"agree": 6, "disagree": 0}, "mean_difference": -0.0125, "mean_absolute_difference_as_percent_of_the_mean_size": 2.0, "mean_absolute_difference_in_changes_between_members_as_percent_of_their_mean_size": 7.4}, "ωB97M-V against r²SCAN+rVV10": {"on_each_member's_sign": {"agree": 3, "disagree": 0}, "on_each_pair's_order": {"agree": 3, "disagree": 0}, "mean_difference": 0.0667, "mean_absolute_difference_as_percent_of_the_mean_size": 11.2, "mean_absolute_difference_in_changes_between_members_as_percent_of_their_mean_size": 26.3}, "RPBE against r²SCAN+rVV10": {"on_each_member's_sign": {"agree": 4, "disagree": 0}, "on_each_pair's_order": {"agree": 4, "disagree": 2}, "mean_difference": -0.133, "mean_absolute_difference_as_percent_of_the_mean_size": 27.7, "mean_absolute_difference_in_changes_between_members_as_percent_of_their_mean_size": 133.0}, "CCSD(T) on a cluster against r²SCAN+rVV10": {"on_each_member's_sign": {"agree": 2, "disagree": 0}, "on_each_pair's_order": {"agree": 1, "disagree": 0}, "mean_difference": 0.105, "mean_absolute_difference_as_percent_of_the_mean_size": 18.3, "mean_absolute_difference_in_changes_between_members_as_percent_of_their_mean_size": 47.4}}}]}